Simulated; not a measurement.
{"formula": "HfZrSn4", "space_group": "Amm2", "property": "orbital make-up of the electronic states", "method": {"name": "r²SCAN, with Löwdin's projections of the states", "program": "our DFT code", "known_error": "In our tests on 61 crystals, our DFT code and VASP agreed within 0.05 eV on a centre and 1 point on a share nine times in ten, but another choice of orbitals often changes a share by 10 to 60% of itself, and typically moves a centre by 0.1 eV, or by 0.3 for an early metal's d and 0.7 for a metal's p."}, "notes": ["Our DFT code projects the states on free atoms' orbitals, made orthogonal by Löwdin's method, and our own script averages over energy, so counts and shares are approximate.", "A shell's centre is the mean energy of the middle 80% of its filled states, over all its element's atoms, and its marks are the means around their 10% and 90% points. Its count includes its share of the bonds, so a formally empty shell has one too.", "Energies are from the Fermi level, and states are counted down to −17 eV. A shell may have gaps between its marks, so its centre is a mean and needn't be a level. Weight in a distant band can pull a mark far out, and the centre too.", "Densities of states are of both spins, and are converged to about 5%, except beside narrow peaks and in dips. Those at the Fermi level are averaged over about 0.1 eV, so beside a steep edge they take in its tail.", "The rest of the states lies in shells that aren't named, such as most elements' outer s, or in no orbital, as between the atoms. Most metals' empty p shells aren't projected on, so their neighbours' counts and shares take in part of that weight.", "These states are calculated without spin–orbit coupling, which would split Hf 5d and Sn 5p."], "structure": {"cell": {"a": 4.198, "b": 4.141, "c": 15.818}, "sites": [["Hf", "2a", 0, 0, 0], ["Zr", "2b", 0.5, 0, 0.2077], ["Sn", "2a", 0, 0, 0.3545], ["Sn", "2a", 0, 0, 0.6687], ["Sn", "2b", 0.5, 0, 0.5369], ["Sn", "2b", 0.5, 0, 0.8544]], "relaxed_in": "r²SCAN", "starting_structure": "a calculated one from the Open Quantum Materials Database"}, "values": {"filled_shells": {"Hf 5d": {"electrons_per_atom": 3.3, "centre_eV": -2.62, "lower_mark_eV": -7.1, "upper_mark_eV": -0.7}, "Zr 4d": {"electrons_per_atom": 3.3, "centre_eV": -2.4, "lower_mark_eV": -6.3, "upper_mark_eV": -0.7}, "Sn 5s": {"electrons_per_atom": 1.4, "centre_eV": -8.01, "lower_mark_eV": -10.8, "upper_mark_eV": -3.5}, "Sn 5p": {"electrons_per_atom": 2.7, "centre_eV": -3.76, "lower_mark_eV": -8.4, "upper_mark_eV": -1.4}}, "states_at_the_fermi_level_per_eV_per_atom": 0.29, "mean_states_per_eV_per_atom_in_ranges_from_the_fermi_level": {"−1.5 to 0 eV": 0.34, "−0.3 to 0 eV": 0.22, "0 to 0.3 eV": 0.45, "0 to 1.5 eV": 0.64}, "shares_at_the_fermi_level_percent": {"Sn 5p": 30, "Zr 4d": 30, "Hf 5d": 27, "Sn 5s": 9, "the rest": 4}, "states_at_the_fermi_level_per_eV_per_atom_of_its_element": {"Hf 5d": 0.47, "Zr 4d": 0.52, "Sn 5s": 0.038, "Sn 5p": 0.13}}, "ground_state": {"method": "r²SCAN", "program": "our DFT code", "energy_above_hull_meV_per_atom": 37, "magnetic_order": "none"}, "notes_on_the_results": {"notes": ["Within 1.5 eV of the Fermi level the density of states, per eV and atom and averaged over about 0.1 eV, is highest (1.00) at the upper end of that range. Within 1.5 eV of the Fermi level it is lowest (0.21) at −0.15 eV."]}, "run_times": {"this_property": ["Our DFT code, r²SCAN single point with density of states (6 atoms, 9×9×9 k-mesh, 16×16×16 k-mesh for the density of states): 55 s on 16 vCPUs (AMD EPYC)."]}}